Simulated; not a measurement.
{"formula": "Ti6CoAs2", "space_group": "P-62m", "property": "orbital make-up of the electronic states", "method": {"name": "r²SCAN, with Löwdin's projections of the states", "program": "our DFT code", "known_error": "In our tests on 61 crystals, our DFT code and VASP agreed within 0.05 eV on a centre and 1 point on a share nine times in ten, but another choice of orbitals often changes a share by 10 to 60% of itself, and typically moves a centre by 0.1 eV, or by 0.3 for an early metal's d and 0.7 for a metal's p."}, "notes": ["Our DFT code projects the states on free atoms' orbitals, made orthogonal by Löwdin's method, and our own script averages over energy, so counts and shares are approximate.", "A shell's centre is the mean energy of the middle 80% of its filled states, over all its element's atoms, and its marks are the means around their 10% and 90% points. Its count includes its share of the bonds, so a formally empty shell has one too.", "Energies are from the Fermi level, and states are counted down to −12 eV, or −17 for Ti 3d, As 4s and As 4p. A shell may have gaps between its marks, so its centre is a mean and needn't be a level. Weight in a distant band can pull a mark far out, and the centre too.", "Densities of states are of both spins, and are converged to about 5%, except beside narrow peaks and in dips. Those at the Fermi level are averaged over about 0.1 eV, so beside a steep edge they take in its tail.", "The rest of the states lies in shells that aren't named, such as most elements' outer s, or in no orbital, as between the atoms. Most metals' empty p shells aren't projected on, so their neighbours' counts and shares take in part of that weight.", "The remaining notes are on the crystal's structure and ground state.", "r²SCAN puts the magnetic metals Cr, Fe and Co too low in energy beside many of their compounds, so one that has been made can seem unstable, most of all where that element is among its competing phases."], "caution": "The crystal's structure or ground state is in some doubt; see the notes after the results.", "structure": {"cell": {"a": 6.958, "c": 3.322}, "sites": [["Ti", "3f", 0.4089, 0, 0], ["Ti", "3g", 0.752, 0, 0.5], ["Co", "1a", 0, 0, 0], ["As", "2d", "1/3", "2/3", 0.5]], "relaxed_in": "r²SCAN", "starting_structure": "a calculated one, made by putting other elements into a structure from the Materials Project or the Crystallography Open Database and relaxing it with the learned potential PET-OMat"}, "values": {"filled_shells": {"Ti 3d": {"electrons_per_atom": 3.0, "centre_eV": -1.61, "lower_mark_eV": -4.3, "upper_mark_eV": -0.3}, "Co 3d": {"electrons_per_atom": 7.9, "centre_eV": -2.28, "lower_mark_eV": -2.9, "upper_mark_eV": -0.8}, "As 4s": {"electrons_per_atom": 1.5, "centre_eV": -11.98, "lower_mark_eV": -12.7, "upper_mark_eV": -9.4}, "As 4p": {"electrons_per_atom": 3.9, "centre_eV": -4.15, "lower_mark_eV": -5.7, "upper_mark_eV": -1.9}}, "states_at_the_fermi_level_per_eV_per_atom": 0.58, "mean_states_per_eV_per_atom_in_ranges_from_the_fermi_level": {"−1.5 to 0 eV": 0.99, "−0.3 to 0 eV": 0.67, "0 to 0.3 eV": 0.66, "0 to 1.5 eV": 0.86}, "shares_at_the_fermi_level_percent": {"Ti 3d": 80, "Co 3d": 10, "As 4p": 1, "the rest": 9}, "states_at_the_fermi_level_per_eV_per_atom_of_its_element": {"Ti 3d": 0.69, "Co 3d": 0.54, "As 4s": 0.004, "As 4p": 0.034}}, "ground_state": {"method": "r²SCAN", "program": "our DFT code", "energy_above_hull_meV_per_atom": 13, "magnetic_order": "antiferromagnetic"}, "notes_on_the_results": {"notes": ["Within 1.5 eV of the Fermi level the density of states, per eV and atom and averaged over about 0.1 eV, is highest (1.58) at the upper end of that range. Within 1.5 eV of the Fermi level it is lowest (0.57) at −0.05 eV.", "The remaining notes are on the crystal's structure and ground state.", "DFT often gives a metal weak moments that the real one lacks, so this one's may not be real."]}, "run_times": {"this_property": ["Our DFT code, r²SCAN single point with density of states (18 atoms, 6×6×6 k-mesh, 11×11×11 k-mesh for the density of states, spin-polarised): 3.0 min on 16 vCPUs (AMD EPYC)."]}}